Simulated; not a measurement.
{"formula": "MgTe2O5", "space_group": "Pbcn", "property": "electronic permittivity and Born charges", "method": {"name": "HSE06 perturbation theory, with the ions held, on the structure from r²SCAN", "program": "dft", "known_error": "In our tests of HSE06 on 19 crystals without moments, the electronic permittivity was typically 2% from the measured one, and at worst 35% too low."}, "notes": ["Those differ slightly, which adds to the error of any difference between the runs, and can by itself fail a check.", "The indices and the reflectance, at normal incidence, hold well below the gap and above the vibrations, and the polarisability is by Clausius and Mossotti's relation. A single permittivity is a mean over directions, and the single index and the reflectance follow from the mean electronic permittivity. The principal indices are listed lowest first, and the birefringence is their spread.", "Tensors have x along a and y in the plane of a and b, and a Born tensor is that of the atom at its site's listed position, with a row for each direction of the field. An element's sites are numbered in the structure's order.", "The structure's stability wasn't tested in HSE06.", "The values leave out spin–orbit coupling.", "The remaining notes are on the crystal's structure and ground state.", "The gap in r²SCAN is typically 20 to 30% too narrow, by our tests."], "caution": "Some of these results are doubtful; see the notes after them.", "structure": {"cell": {"a": 7.291, "b": 10.697, "c": 5.988}, "sites": [["Mg", "4c", 0, 0.0574, 0.25], ["Te", "8d", 0.1347, 0.3455, 0.009], ["O", "4c", 0, 0.4372, 0.25], ["O", "8d", 0.1485, 0.066, 0.5504], ["O", "8d", 0.1897, 0.2051, 0.1832]], "relaxed_in": "r²SCAN", "starting_structure": "a measured one from the Crystallography Open Database"}, "values": {"electronic_permittivity": 3.95, "refractive_index": 1.99, "principal_refractive_indices": [1.946, 1.95, 2.062], "birefringence": 0.116, "reflectance_below_the_gap": 0.109, "electronic_polarisability_Å3_per_formula_unit": 13.8, "electronic_permittivity_tensor": [[3.8, 0, 0], [0, 3.79, 0], [0, 0, 4.25]], "born_charges_e": [{"site": "Mg", "mean": 2.38, "tensor": [[2.48, 0, 0.04], [0, 2.63, 0], [0.16, 0, 2.03]]}, {"site": "Te", "mean": 3.97, "tensor": [[3.72, -0.95, -1.41], [-0.59, 3.59, 0.59], [-1.32, 0.08, 4.6]]}, {"site": "O1", "mean": -2.58, "tensor": [[-2.07, 0, 2.08], [0, -2.19, 0], [1.0, 0, -3.47]]}, {"site": "O2", "mean": -1.77, "tensor": [[-2.18, -0.52, 0.07], [-0.86, -1.75, 0.37], [-0.37, 0.1, -1.38]]}, {"site": "O3", "mean": -2.1, "tensor": [[-1.75, 0.49, -0.67], [0.62, -2.06, 1.25], [-0.81, 1.02, -2.5]]}]}, "ground_state": {"method": "r²SCAN", "program": "dft", "energy_above_hull_meV_per_atom": 10, "magnetic_order": "none"}, "notes_on_the_results": {"notes": ["The field's k-mesh was a little too coarse. So HSE06's response is corrected by two thirds of the change that r²SCAN shows from that mesh to a converged one, since HSE06's electronic permittivity changed by about that share in our tests. Uncorrected, the mean electronic permittivity is 3.93."]}, "run_times": {"this_property": ["HSE06 single point (32 atoms, 12 k-points): 33 s on 16 vCPUs (AMD EPYC).", "HSE06 DFPT permittivity and Born charges with their ground state (32 atoms, 12 k-points): 20 min on 32 vCPUs (Intel Xeon).", "r²SCAN DFPT permittivity and Born charges with their ground state (32 atoms, 12 k-points): 2.1 min on 16 vCPUs (AMD EPYC).", "r²SCAN DFPT permittivity and Born charges with their ground state (32 atoms, 36 k-points, further k-points of its own for the field's response): 56 s on 16 vCPUs (Intel Xeon).", "Together these used 12 vCPU-hours."]}}